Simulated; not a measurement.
{"what": "the Ga 2p XPS line, atom by atom", "series": ["the Ga 2p line in this stack, by the atom's bonds and depth, with typical atoms of the commonest and the most unlike bondings", "the core lines of amorphous Al₂O₃ on amorphous InGaZnO₄ and of stacks made from the same glass, by the channel's share of In among In and Ga"], "stack": "amorphous Al₂O₃ on amorphous InGaZnO₄", "model": "The clean cell has 270 atoms and is 11.0 × 11.0 Å in the plane. It repeats 14 Å of amorphous InGaZnO₄ and 11 Å of amorphous Al₂O₃, with no vacuum. The periodic stack has 14 Å of amorphous InGaZnO₄ and 11 Å of amorphous Al₂O₃, with two abrupt interfaces and no hydrogen. Both glasses were melted and quenched together, with walls to keep their cations from mixing, on the learned potential NEP89, and then annealed on the learned potential PET-MAD, while a restraint kept the layers from polarising along the normal. This one was chosen from 8 that r²SCAN relaxed, by their energies, gaps, built-in fields and odd coordinations. r²SCAN aged it by keeping whichever of 630 local disturbances lowered it, and relaxed its atoms and its period at a fixed area. The disorder of so small a cell leaves a built-in field of about 0.4 V/nm in the amorphous InGaZnO₄, in r²SCAN. It is one model of many possible local structures.", "method": "XPS binding energies by ΔSCF in VASP 6.6.1, with plane waves to 420 eV and PAW potentials, in the screened hybrid HSE06, the meta-GGA r²SCAN and the GGA PBEsol, each self-consistent. A binding energy is the total energy with one core electron taken from one atom, less the ground state's, with the atoms held. The valence electrons relax about the hole. The hole is spherical and has no spin, and the other core electrons are frozen, so there are no multiplets, spin–orbit splittings, satellites or widths. The structures were relaxed beforehand in our DFT code's HSE06. The runs have the one k-point (¼, ¼, ¼). The electron leaves the cell, and the hole's periodic images are removed by this study's own solution of Komsa and Pasquarello's model, with the layers' calculated optical permittivities. That leaves a lone hole at its nearest interface, with the thick layer on each side going on for ever, and with any layer of under 8.5 Å between them as it is. No layer has free carriers. The PAW files are Al_GW, Ga_d, In_d, O and Zn. VASP's warning from BRMIX comes once, as a charged cell's run starts from neutral atoms' densities, and is harmless there. Where mixing didn't settle, a run went on by direct minimisation, and any error from FEXCP is that first try's.", "known_errors": "Against measurements, this study's HSE06 values (r²SCAN's at metals) were off on average by 0.32 eV (28.4%) in 55 shifts of atoms at interfaces or defects (with the right sign in 50 of the 51 of 0.3 eV or more), 0.33 eV (12.1%) in 16 shifts between layers (with the right sign in 16 of the 16 of 0.3 eV or more) and 0.42 eV (42% of a typical shift of 1 eV) in 38 lines counted from another element's or from a metal's Fermi level. Our marks are 25% with nine right signs in ten for each of the first two groups, and 0.5 eV for the third. By those, the first misses. Without GeO₂'s values, whose miss led us to change Ge's PAW file, the first group was 0.29 eV (26.6%) off, and the first misses. 49 more measured values have no calculated one. A measured peak's assignment to a bonding is itself often inferred, and some were measured on another shell, as Ga's and Ge's 3d. Of the shifts in the first two groups, Ga's 6 were 0.39 eV (55%) off, too small. As a test of the frozen core, HSE06's shifts between gas molecules were set against all-electron ΔSCF in PySCF: Ga 2p was, on average over 2 shifts, 0.08 eV (5%) too large. In r²SCAN, a cell of twice the area moved six shifts in three clean stacks by up to 0.04 eV (4% of a shift of 1 eV), and a 4 × 4 mesh of k-points by up to 0.01. A shift between two layers includes this model's interface dipole. Its error can only be judged from the band offsets, which have the functional's own error too. In our DFT code's HSE06 its barrier for holes from amorphous InGaZnO₄ into amorphous Al₂O₃, as a mean over its interfaces, is 1.21 eV (127%) under one laboratory's measurement, and has the opposite sign, so which side's band edge is the higher is probably wrong here.", "conventions": "A shift is positive where the binding energy is higher, and counts from a layer's mean line in the clean stack: Ga 2p from that of the amorphous InGaZnO₄. A mean line is that of the layer's regular inner atoms, with their mean initial state and the mean screening of up to three of them. A shift's initial-state part is that of the core's Kohn–Sham level in the ground state, and its final-state part is the rest, which comes from how the hole is screened. Where both layers have an element, each atom's shift counts from the layer in which it lies. No shift between the two layers is given, since this model's interface dipole is probably far from a real stack's. Each binding energy is calculated as a difference from the same line in a gas. A shift uses no measured value. The valence edge of amorphous InGaZnO₄ is its bulk's, at the layer's middle in the clean stack, in each functional's own bands, and a crystal's includes spin–orbit coupling. Its distance from this cell's last filled level is our DFT code's, with r²SCAN's for PBEsol. A measurement from the Fermi level is higher by that level's height over the edge. An IAO charge is an atom's charge in our DFT code's intrinsic atomic orbitals, in HSE06, without the hole. Atoms keep their numbers in the clean stack. A depth counts from the plane that divides two layers, which an interface's own atoms can lie on either side of. Interface 1 is amorphous InGaZnO₄ under amorphous Al₂O₃. Interface 2 is amorphous InGaZnO₄ over amorphous Al₂O₃.", "mean_lines": [{"line": "Ga 2p", "layer": "amorphous InGaZnO₄", "inner_atoms": 11, "of_which_a_hole_counts_in_the_mean": 3, "shift_eV": "the zero", "Ga 2p binding energy from the valence edge of amorphous InGaZnO₄, less that of gaseous GaCl₃ from the vacuum, eV": {"HSE06": -11.14, "r²SCAN": -10.37, "PBEsol": -10.1}, "standard_deviation_of_their_initial_state_shifts_in_PBEsol_eV": 0.19, "slope_of_the_layer's_initial_state_shifts_along_z_in_PBEsol_eV_per_nm": -0.08, "part of the line that is screening by the other layers, in the continuum model, eV": 0.04}], "atoms_with_a_hole": [{"atom": "Ga13", "place": "5.6 Å into the amorphous InGaZnO₄ from interface 1", "bonds_angstrom": {"O245": 1.866, "O258": 1.909, "O85": 1.954, "O129": 1.969, "O95": 2.034}, "iao_charge": 1.02, "Ga 2p shift, eV": {"HSE06": -0.06, "r²SCAN": -0.07, "PBEsol": -0.06}, "parts_of_PBEsol's_shift_eV": {"initial_state": -0.08, "final_state": 0.02}}, {"atom": "Ga2", "place": "4.0 Å into the amorphous InGaZnO₄ from interface 1", "bonds_angstrom": {"O90": 1.809, "O241": 1.866, "O102": 1.886, "O72": 1.896}, "iao_charge": 1.06, "Ga 2p shift, eV": {"HSE06": 0.21, "r²SCAN": 0.18, "PBEsol": 0.18}, "parts_of_PBEsol's_shift_eV": {"initial_state": 0.18, "final_state": 0.0}}, {"atom": "Ga12", "place": "0.9 Å into the amorphous InGaZnO₄ from interface 1", "bonds_angstrom": {"O74": 1.863, "O83": 1.894, "O119": 1.935, "O259": 1.961, "O268": 2.02}, "iao_charge": 1.11, "Ga 2p shift, eV": {"HSE06": -0.21, "r²SCAN": -0.21, "PBEsol": -0.18}, "parts_of_PBEsol's_shift_eV": {"initial_state": -0.38, "final_state": 0.2}}, {"atom": "Ga5", "place": "1.1 Å into the amorphous InGaZnO₄ from interface 2", "bonds_angstrom": {"O257": 1.866, "O135": 1.932, "O121": 1.935, "O89": 2.015, "O96": 2.097}, "iao_charge": 1.09, "Ga 2p shift, eV": {"HSE06": 0.28, "r²SCAN": 0.26, "PBEsol": 0.25}, "parts_of_PBEsol's_shift_eV": {"initial_state": 0.12, "final_state": 0.13}}, {"atom": "Ga16", "place": "3.4 Å into the amorphous InGaZnO₄ from interface 2", "bonds_angstrom": {"O232": 1.812, "O126": 1.812, "O116": 1.821, "O238": 1.922}, "iao_charge": 1.06, "Ga 2p shift, eV": {"HSE06": -0.17, "r²SCAN": -0.16, "PBEsol": -0.13}, "parts_of_PBEsol's_shift_eV": {"initial_state": -0.12, "final_state": -0.01}}], "agreement_of_the_functionals_on_those_shifts": {"margin": 0.1, "all methods": {"on_each_atom's_sign": {"agree": 4, "disagree": 0, "too_close_to_tell": 1}, "on_each_pair's_order": {"agree": 7, "disagree": 0, "too_close_to_tell": 3}}, "r²SCAN against HSE06": {"on_each_atom's_sign": {"agree": 4, "disagree": 0, "too_close_to_tell": 1}, "on_each_pair's_order": {"agree": 7, "disagree": 0, "too_close_to_tell": 3}, "mean_difference": -0.01, "mean_absolute_difference_as_percent_of_the_mean_size": 7.5, "mean_absolute_difference_in_changes_between_atoms_as_percent_of_their_mean_size": 7.4}, "PBEsol against HSE06": {"on_each_atom's_sign": {"agree": 4, "disagree": 0, "too_close_to_tell": 1}, "on_each_pair's_order": {"agree": 7, "disagree": 0, "too_close_to_tell": 3}, "mean_difference": 0.002, "mean_absolute_difference_as_percent_of_the_mean_size": 14.0, "mean_absolute_difference_in_changes_between_atoms_as_percent_of_their_mean_size": 14.7}}, "PBEsol's initial-state shifts of all the Ga atoms, with no hole": [{"layer": "amorphous InGaZnO₄", "bonded_to": "four O", "atoms": 12, "mean_eV": -0.03, "range_eV": [-0.84, 0.36]}, {"layer": "amorphous InGaZnO₄", "bonded_to": "five O", "atoms": 8, "mean_eV": -0.07, "range_eV": [-0.38, 0.2]}], "median minutes for one hole on 32 CPUs, with each functional starting from the last one's orbitals": {"PBEsol": 7.1, "r²SCAN": 5.7, "HSE06": 55.8}, "run_times": ["single points of the ground state in VASP, in PBEsol, then r²SCAN, then HSE06 (270 atoms): 6,063 s on 32 vCPUs (AMD EPYC).", "single points with a core hole in VASP, in PBEsol, then r²SCAN, then HSE06, 5 runs (270 atoms): 3,630 to 7,110 s each on 32 vCPUs (AMD EPYC, Intel Xeon)."]}